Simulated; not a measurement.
{"property": "adsorption energy", "adsorbate": "NH3", "adsorbate_name": "ammonia", "adsorbate_formula": "H3N", "surface": "bare Cu(110)", "series": ["Adsorption of the hydrides of C, N, O and F on bare Cu(110), changing the element", "Adsorption of NHx on bare Cu(110), changing the number of H", "Adsorption of NH3 on bare Cu, changing the face"], "definition": "The energy of the slab with one adsorbate, less those of the relaxed clean slab and the free adsorbate, so that a negative one means binding. It has no zero-point, thermal or spin–orbit term.", "method": "Plane-wave PAW DFT, with a dipole correction and Gaussian smearing of 0.2 eV, extrapolated to none. r²SCAN+rVV10 relaxed the slabs at a cutoff of 570 eV with a shifted 2×2 mesh, and their energies are single points with a shifted 4×4 mesh. rev-vdW-DF2, vdW-DF2 and RPBE each relaxed the lowest structure and its references again, with no search of its own (so a looser form may be lower in it) and with the slab scaled to its own lattice, at 510 eV (570 for vdW-DF2). The free adsorbate is in a box, at Γ with 0.01 eV of smearing. The DFT code's cutoffs are the middle of a smooth edge, and its single points have its search for lower electronic states. The slab's runs have no spin.", "slab": "The slab was cut from the bulk crystal, with 6 atomic layers. The lowest 2 are held at the bulk's places. Its cell has 72 Cu, and one adsorbate on one side, which is 0.93 per nm².", "search": "The learned potential PET-MAD with D3 and another learned potential proposed poses from 208 starts and 48 further moves. DFT took a few steps in 8 trials, and went on to relax 3. The search was for the whole molecule, and didn't look for its reactions, whose products may lie much lower. Starts were put in contact, so a barrier may lie between the gas and a structure here.", "known_errors": "Against 16 measured energies of NH₃ and small organic molecules on Cu, Ag, Au and Pt, r²SCAN+rVV10 failed our check. It missed them by 0.22 eV on average (31% of their mean), always binding too strongly, and changes between like cases by 0.22 eV (42%). The other methods' errors in the energies were 11% in rev-vdW-DF2, 34% in vdW-DF2 and 55% in RPBE (4 cases). Against the RPA on its own structures, on Cu, Ru, Mo and TiN, r²SCAN+rVV10 bound molecules more strongly by 0.42 eV on average (44%, in 38 cases), and atoms and radicals by 0.45 eV (12%, in 17). rev-vdW-DF2 did so by 21% and 13%. In 70 random cases, two searches that were at least as thorough as this one differed by over 0.05 eV in five (by up to 1.2 eV, or about 50%), and in a sixth only one of them found a minimum with the molecule whole. So a lower structure is missed in a few per cent or more. In 25 cases, 1.3 to 2 times the area moved the energy by 0.02 eV on average (1%), and 0.19 at most. On ten metallic faces two more held layers moved CO's and O's energies by 0.06 eV on average (2%), and by 0.13 at most.", "adsorption_energy_eV": {"r²SCAN+rVV10": -1.02, "rev-vdW-DF2": -0.88, "vdW-DF2": -0.68, "RPBE": -0.49}, "agreement": "The 4 functionals agree on the sign. They span 0.53 eV, or 52% of r²SCAN+rVV10's value.", "log10_of_the_desorption_rate_per_s": {"about": "Only an estimate, which takes the binding energy for the barrier. Its prefactor of 1e15 per second is assumed, and could be off by two or three powers of ten. Each 0.1 eV of error in the energy is about another, and r²SCAN+rVV10 mostly binds too strongly, so the true rate is probably higher, and may lie outside the range. A reaction may come first.", "150 °C": {"r²SCAN+rVV10": 3, "range_over_the_functionals": [3, 9]}, "300 °C": {"r²SCAN+rVV10": 6, "range_over_the_functionals": [6, 11]}}, "in_r²SCAN+rVV10": {"geometry": {"about": "A bond here is a distance within 0.4 Å of the sum of two covalent radii, or 0.3 Å with H.", "binding": "Its N is bonded to 1 Cu of the surface.", "bonds_to_the_surface": {"adsorbate N (which had bonds to 3 H) to surface Cu": {"ang": [2.03], "bond_index_ICOBI": [0.21]}}, "height_of_its_lowest_N_over_the_outermost_Cu_ang": 2.13, "its_most_changed_bonds_free_and_adsorbed_ang": {"N–H": [[1.013, 1.015], [1.013, 1.015], [1.013, 1.015]]}, "angles_free_and_adsorbed_deg": {"at its bonded N": [[106.4, 106.5, 106.5], [107.8, 107.9, 108.1]]}, "largest_move_in_the_slab_but_for_H_ang": {"Cu": 0.1}, "shortest_distance_to_its_periodic_images_ang": 8.61}, "parts_of_the_energy_eV": {"straining_the_slab": 0.04, "straining_the_adsorbate": 0.0, "joining_the_two_in_those_shapes": -1.06}, "rVV10's_term_within_the_whole_eV": -0.15, "bader_charges_e": {"net_on_the_adsorbate's_atoms": 0.1, "at_its_closest_bonds_before_and_after": {"adsorbate N (which had bonds to 3 H)": [-1.05, -1.09], "surface Cu": [-0.01, 0.19]}}, "dipole_of_the_free_adsorbate_debye": 1.5, "work_function_clean_and_covered_eV": [4.53, 3.71], "d_band_centre_of_the_clean_site_from_the_fermi_level_eV": {"Cu": -2.44}, "vibrations": {"about": "Harmonic and unscaled. The slab is fixed but for atoms bonded to the adsorbate (unless 6.5 or more times as heavy as their partner), so some modes are partly the slab's. The zero-point change is with all of it fixed. The adsorbed list has only modes with over 12% of their kinetic energy on the adsorbate. Modes against the surface are rough, and those under 100 cm⁻¹ aren't listed.", "free_per_cm": [3594, 3594, 3467, 1668, 1667, 1039], "adsorbed_per_cm": [3554, 3550, 3428, 1640, 1638, 1168, 531, 518, 358, 138], "change_of_zero_point_energy_on_adsorption_eV": 0.09}, "structure": {"about": "In Å, from the slab's nearest atom, with z along the outward normal.", "cell_ang": [[10.07, 0.0, 0.0], [0.0, 10.681, 0.0], [0.0, 0.0, 23.0]], "adsorbate": ["N -0.05 0.01 2.03", "H -0.46 -0.86 2.38", "H 0.87 0.10 2.44", "H -0.62 0.78 2.37"], "nearest_atoms_of_the_slab": ["Cu 0.00 0.00 0.00", "Cu 2.55 0.00 -0.13", "Cu -2.55 0.00 -0.13", "Cu 0.00 -3.57 -0.10", "Cu 0.00 3.56 -0.10", "Cu -1.26 1.78 -1.24", "Cu -1.26 -1.78 -1.23", "Cu 1.26 1.78 -1.24", "Cu 1.26 -1.78 -1.23", "Cu -2.52 3.56 -0.10"]}}, "as_the_other_functionals_relaxed_it": {"rev-vdW-DF2": {"lattice_longer_by_percent": 1.3, "bond_from_its_N_to_Cu_ang": 2.05}, "vdW-DF2": {"lattice_longer_by_percent": 5.4, "bond_from_its_N_to_Cu_ang": 2.14}, "RPBE": {"lattice_longer_by_percent": 3.2, "bond_from_its_N_to_Cu_ang": 2.11}}, "orbital_levels_from_the_vacuum_eV": {"about": "An empty level within 1.2 eV of the vacuum is left out.", "r²SCAN+rVV10": {"free_adsorbate": {"highest_filled": -6.49}}}, "runs_below": "They are those on the slab with its adsorbate, and any that ran out of memory. The references' had like inputs, and are left out with their warnings. The first steps were stopped after six on purpose, which the DFT code can call a failure.", "run_times": ["relaxations with a learned potential, and not DFT (76 atoms): 27 s on one shared H100.", "search for poses with the learned potential PET-MAD-S 1.6.0 and D3 (76 atoms): 556 s on 16 vCPUs (Intel Xeon).", "r²SCAN+rVV10 first steps from several poses in the DFT code, 2 runs (76 atoms): 709 to 769 s each on 8 vCPUs (AMD EPYC).", "r²SCAN+rVV10 relaxation, 2 runs (76 atoms): 264 to 306 s each on 8 vCPUs (AMD EPYC).", "r²SCAN+rVV10 forces at displaced structures, for vibrations, in the DFT code (76 atoms): 2,719 s on 8 vCPUs (Intel Xeon).", "r²SCAN+rVV10 single point, 2 runs (76 atoms): 162 to 400 s each on 16 vCPUs (AMD EPYC).", "rev-vdW-DF2 relaxation (76 atoms): 209 s on 8 vCPUs (AMD EPYC).", "rev-vdW-DF2 single point (76 atoms): 112 s on 16 vCPUs (Intel Xeon).", "vdW-DF2 relaxation (76 atoms): 479 s on 8 vCPUs (AMD EPYC).", "vdW-DF2 single point (76 atoms): 90 s on 16 vCPUs (AMD EPYC).", "RPBE relaxation (76 atoms): 150 s on 8 vCPUs (AMD EPYC).", "RPBE single point (76 atoms): 99 s on 16 vCPUs (Intel Xeon)."]}